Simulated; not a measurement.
{"formula": "Ti2Ge3Si", "space_group": "C222_1", "property": "core-level binding energy in X-ray photoemission", "of": {"line": "Si 2p3/2"}, "method": {"name": "HSE06 without the valence electrons' spin–orbit coupling, with a core electron lifted to the Fermi level on one atom in a supercell of 36 atoms, and the valence electrons relaxed (ΔSCF)", "program": "dft", "known_error": "In our tests without moments, this calculation in HSE06 missed 25 measured lines of B to Ti by 0.45 eV on average, mostly on the low side."}, "notes": ["The energies are the calculation's own, with no measured line to set their scale. In the supercell, the DFT code's search for a lower state of the electrons was off. Satellites, vibrations and surfaces are left out."], "values": {"binding_energy_from_the_fermi_level_eV": 99.1, "counted_from": "the Fermi level"}, "structure": {"cell": {"a": 4.967, "b": 8.526, "c": 8.701}, "sites": [["Ti", "4a", 0.2468, 0, 0], ["Ti", "4b", 0, 0.2484, 0.25], ["Ge", "4b", 0, 0.5824, 0.25], ["Ge", "8c", 0.2443, 0.1661, 0.5032], ["Si", "4b", 0, 0.9156, 0.25]], "relaxed_in": "r²SCAN", "starting_structure": "an ordered model of a disordered alloy, made by putting other elements into a structure from the Materials Project or the Crystallography Open Database and relaxing it with the learned potential PET-OMat"}, "ground_state": {"method": "r²SCAN", "program": "dft", "energy_above_hull_meV_per_atom": 77, "magnetic_order": "none"}, "notes_on_the_results": {"notes": ["The same calculation in plain r²SCAN gives 100.72 eV. Part of that difference is the core's own, and alike in all of the element's crystals."]}, "run_times": {"this_property": ["HSE06 single point (12 atoms, 144 k-points): 2.7 min on 16 vCPUs (AMD EPYC).", "HSE06 ΔSCF core-level binding energy from a ground state and a spin-polarised core-hole run (36 atoms, 48 k-points): 34 min on 32 vCPUs (AMD EPYC).", "r²SCAN single point (12 atoms, 144 k-points): 16 s on 4 vCPUs (AMD EPYC).", "r²SCAN ΔSCF core-level binding energy from a ground state and a spin-polarised core-hole run (36 atoms, 48 k-points): 2.4 min on 16 vCPUs (AMD EPYC).", "Together these used 20 vCPU-hours."]}}